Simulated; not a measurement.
{"formula": "Mg2CuAu9", "space_group": "P4/mmm", "property": "Mössbauer parameters", "of": {"nucleus": "197Au"}, "method": {"name": "r²SCAN", "program": "dft", "known_error": "Those of linear gold(I) were 11 to 38% too small, and those of square-planar gold(III) up to 1.9 mm/s off, most of all where the measured one is near zero."}, "notes": ["Spin–orbit coupling is left out, which can move the gradients at and beside Au. In our tests it moved some heavy elements' by next to nothing, and Bi's in Bi₂Se₃ by over half."], "caution": "Some of these results are doubtful; see the notes after them.", "values": {"sites": {"Au1": {"isomer_shift_mm_per_s": null, "quadrupole_splitting_mm_per_s": -0.5, "Vzz_1e21_V_per_m2": -4.7, "asymmetry": 0, "Vzz_axis": "along c"}, "Au2": {"isomer_shift_mm_per_s": null, "quadrupole_splitting_mm_per_s": -0.86, "Vzz_1e21_V_per_m2": -8.13, "asymmetry": 0.11, "Vzz_axis": "at right angles to c"}, "Au3": {"isomer_shift_mm_per_s": null, "quadrupole_splitting_mm_per_s": -1.03, "Vzz_1e21_V_per_m2": -9.72, "asymmetry": 0, "Vzz_axis": "along c"}, "Au4": {"isomer_shift_mm_per_s": null, "quadrupole_splitting_mm_per_s": -0.77, "Vzz_1e21_V_per_m2": -7.22, "asymmetry": 0.04, "Vzz_axis": "at right angles to c"}}}, "structure": {"cell": {"a": 4.07, "c": 12.231}, "sites": [["Mg", "2g", 0, 0, 0.3291], ["Cu", "1a", 0, 0, 0], ["Au", "1c", 0.5, 0.5, 0], ["Au", "2e", 0, 0.5, 0.5], ["Au", "2h", 0.5, 0.5, 0.3304], ["Au", "4i", 0, 0.5, 0.1616]], "relaxed_in": "r²SCAN", "starting_structure": "a calculated one from the Alexandria database"}, "ground_state": {"method": "r²SCAN", "program": "dft", "energy_above_hull_meV_per_atom": 19, "magnetic_order": "none"}, "notes_on_the_results": {"notes": ["The parameters are for atoms at rest. Velocities are for the γ ray of 77.3 keV. The splitting has the sign of eQVzz, for the ground level's tabulated quadrupole moment Q of +547 mb (Stone, IAEA, INDC(NDS)-0833, 2021). A site's number counts its element's sites in the structure's order.", "At Au1 the isomer shift comes out as +0.22 mm/s.", "At Au2 the isomer shift comes out as +1.11 mm/s.", "At Au2, a coarser mesh of k-points changes the quadrupole splitting by 0.14 mm/s.", "At Au3 the isomer shift comes out as +1.20 mm/s.", "At Au3, a coarser mesh of k-points changes the quadrupole splitting by 0.07 mm/s.", "At Au4 the isomer shift comes out as +0.65 mm/s.", "At Au4, a coarser mesh of k-points changes the quadrupole splitting by 0.08 mm/s.", "By Löwdin's projections in the DFT code, Au2's d orbitals hold 9.78 electrons, and dxy + dx²−y² − (dxz + dyz)/2 − dz² is +0.02, with z along the axis of Vzz; Au3's d orbitals hold 9.79 electrons, and dxy + dx²−y² − (dxz + dyz)/2 − dz² is +0.02, with z along the axis of Vzz; Au4's d orbitals hold 9.78 electrons, and dxy + dx²−y² − (dxz + dyz)/2 − dz² is +0.02, with z along the axis of Vzz. These counts move charge from anions to cations, so they compare only between sites with like neighbours, and to about 0.03 electron. A positive imbalance makes Vzz more positive, but uneven p orbitals, which aren't counted, often outweigh it.", "The isomer shift is against a source in Pt, from the density at the nucleus by a straight line that is fitted to the measured shifts of 12 sites. It misses those by nearly a fifth of their range, so the shift isn't given as a value."]}, "run_times": {"this_property": ["r²SCAN single point with electric field gradients (12 atoms, 968 k-points): 60 s on 4 vCPUs (Intel Xeon).", "r²SCAN single point with electric field gradients on a coarser k-mesh as a check (12 atoms, 432 k-points): 50 s on 4 vCPUs (Intel Xeon).", "r²SCAN single point (12 atoms, 432 k-points): 21 s on 4 vCPUs (AMD EPYC).", "Together these used 8.7 vCPU-minutes."]}}